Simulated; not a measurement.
{"formula": "Sr3Mg2As4", "space_group": "C2/m", "property": "relaxed structure and formation energy", "method": {"name": "r²SCAN+rVV10", "program": "dft"}, "notes": ["A learned potential took the relaxation's first steps, and DFT finished it. No distortion of lower symmetry was looked for, except any that an order of spins or orbitals brings, so the crystal may be unstable against one.", "The hull is built from a list of measured and predicted phases of these elements, in the same method. Most of those were relaxed by a learned potential and then loosely by DFT, which in a few left the potential's cell as it was.", "A label such as Sr1 counts that element's sites, in the structure's order.", "Our list of phases has no other structure of this formula, so none was compared."], "caution": "Some of these results are doubtful; see the notes after them.", "structure": {"cell": {"a": 16.299, "b": 4.422, "c": 7.064, "beta": 111.91}, "sites": [["Sr", "2a", 0, 0, 0], ["Sr", "4i", 0.1398, 0, 0.5617], ["Mg", "4i", 0.3246, 0, 0.021], ["As", "4i", 0.2084, 0, 0.2003], ["As", "4i", 0.4916, 0, 0.3165]], "relaxed_in": "r²SCAN+rVV10", "before_relaxation": {"source": "a calculated one from the Alexandria database", "space_group": "C2/m", "cell": {"a": 16.45, "b": 4.454, "c": 7.161, "beta": 111.86}, "sites": [["Sr", "2a", 0, 0, 0], ["Sr", "4i", 0.1401, 0, 0.5629], ["Mg", "4i", 0.3247, 0, 0.0218], ["As", "4i", 0.2081, 0, 0.2016], ["As", "4i", 0.4922, 0, 0.3165]]}}, "values": {"formation_energy_eV_per_atom": -1.18, "energy_above_hull_meV_per_atom": 41, "cohesive_energy_eV_per_atom": 3.59, "band_gap_eV": 0.0, "states_at_fermi_level_per_eV_per_atom": 0.08, "unenhanced_sommerfeld_coefficient_mJ_per_K2_per_mol_of_atoms": 0.19, "density_g_per_cm3": 4.3, "volume_Å3_per_atom": 26.24, "magnetic_order": "none", "dimensions_of_bonding": 3, "is_polar": false, "nearest_neighbours_Å": {"As–As": 2.5, "Mg–As": 2.64, "Sr–As": 3.15}, "neighbours": {"Sr1": "6 As (2 at 3.15 and 4 at 3.18 Å) [SrAs₆ octahedron]", "Sr2": "7 As at 3.15 to 3.40 Å", "Mg": "4 As (3 at 2.64 and 1 at 2.74 Å) [MgAs₄ tetrahedron, angles 105 to 113°]", "As1": "3 Mg at 2.64 Å and 4 Sr (2 at 3.15 and 2 at 3.28 Å)", "As2": "1 As at 2.50 Å, 1 Mg at 2.74 Å and 6 Sr (2 at 3.18, 2 at 3.26 and 2 at 3.40 Å)"}, "shortest_distances_of_other_pairs_Å": {"Mg–Mg": 3.22, "Sr–Mg": 3.51, "Sr–Sr": 3.77}, "lowest_mixture_of_other_formulas": [{"formula": "SrMg2As2", "space_group": "P-3m1", "share_of_atoms": 0.556, "formation_energy_eV_per_atom": -1.161, "structure_is_from": "the Materials Project"}, {"formula": "SrAs", "space_group": "P-62m", "share_of_atoms": 0.444, "formation_energy_eV_per_atom": -1.297, "structure_is_from": "the Materials Project"}], "energy_above_that_mixture_meV_per_atom": 41}, "notes_on_the_results": {"notes": ["The states at the Fermi level are averaged over about 0.1 eV. Its bands overlap so little that this average may be what gives it most of them, so they and the Sommerfeld coefficient are only rough.", "Through its 6 As, Sr1 shares faces with 2 Sr, edges with 4 Sr and 4 Mg, and corners with 12 Sr (Sr–As–Sr 129 to 146°) and 2 Mg. Through its 7 As, Sr2 shares faces with 4 Sr, edges with 5 Sr and 3 Mg, and corners with 6 Sr and 7 Mg. Through its 4 As, Mg shares edges with 5 Sr and 2 Mg, and corners with 8 Sr and 2 Mg (Mg–As–Mg 113°).", "The formation energy is relative to fcc Sr (ferromagnetic in r²SCAN+rVV10, unlike the real metal; the moments lower that metal by about 8 meV per Sr atom), hcp Mg and grey As.", "The relaxed crystal is itself among the listed phases, one from Alexandria.", "No moments survive from a start with parallel spins.", "It has no gap, as the valence and conduction bands overlap, by at least 0.14 eV.", "Its bands, in r²SCAN+rVV10, touch or overlap only slightly, and that functional can close a real gap."], "on_the_method": {"known_error": "On compounds with a large volume per atom in our tests, it missed measured formation enthalpies by 0.06 eV per atom and volumes by 1.7% on average. Its competing phases and elements may have used any of our builds. Put on one zero, their energies agreed within 0.13 meV per atom in nine of ten, but about one magnetic run in fifty ended in another state."}}, "run_times": {"relaxation_and_ground_state": ["The learned potential PET-MAD, first guess at the structure, which DFT may not use (9 atoms): 12 s on 4 vCPUs (Intel Xeon).", "r²SCAN+rVV10 single point, 3 runs (9 atoms, 48 k-points): from 8 s (light settings) to 13 s (spin-polarised) on 4 vCPUs (AMD EPYC), summing to 31 s.", "r²SCAN+rVV10 single point, 2 runs (9 atoms): 6 s (384 k-points) and 8 s (200 k-points) on 16 vCPUs (AMD EPYC).", "r²SCAN+rVV10 relaxation (9 atoms, 80 k-points, 6 steps): 11 s on 16 vCPUs (AMD EPYC).", "r²SCAN+rVV10 single point with band energies, 3 runs (9 atoms, 200 k-points): from 7 s (bands at 30 k-points) to 13 s (bands at 282 k-points) on 16 vCPUs (AMD EPYC), summing to 29 s.", "Together these used 17 vCPU-minutes."]}}